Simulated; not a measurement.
{"formula": "PbF2", "space_group": "Fm-3m", "property": "a first look at the phonon spectrum and its stability", "method": {"name": "harmonic phonons in a learned potential, starting from the crystal as relaxed in r²SCAN", "program": "the learned potential PET-OMAD", "settings": {"potential": "PET-OMAD"}, "run_in": "PET-OMAD", "by_quantity": ["standard entropy: PET-OMAD, harmonic, on a structure that the potential relaxed and DFT didn't, at 298 K", "heat capacity: PET-OMAD, harmonic, at constant volume, on a structure that the potential relaxed and DFT didn't, at 298 K", "highest phonon at Γ without LO–TO splitting: PET-OMAD, harmonic, on a structure that the potential relaxed and DFT didn't"], "in_general": "The potential, and not DFT, relaxes the crystal. Force constants come from moving each atom in a supercell. A potential has no electric fields or spins, so the LO–TO splitting is missing. In PET-MAD, 14 of 217 non-magnetic crystals known at room temperature have imaginary modes, and nine in ten of the stable ones' entropies lie within 8% of measured ones (CRC Handbook; Robie and Hemingway, 1995). The potential gives the forces, and no DFT is run. Our own scripts relax the crystal, and find the force constants and frequencies at the calculated wavevectors. phonopy interpolates, and the scripts sum over its modes."}, "notes": ["Dispersion: every mode's frequency in cm⁻¹ along three lines from Γ, in the reciprocal axes of the conventional cell, up to the wave that doubles the primitive cell. A point with * is interpolated."], "structure": {"cell": {"a": 5.921}, "sites": [["Pb", "4a", 0, 0, 0], ["F", "8c", 0.25, 0.25, 0.25]], "relaxed_in": "r²SCAN", "starting_structure": "a measured one from the Crystallography Open Database"}, "values": {"has_no_imaginary_phonon_by_a_learned_potential": true, "lowest_optical_phonon_at_Γ_(negative_if_imaginary)_by_a_learned_potential_in_cm⁻¹": 105, "highest_phonon_at_Γ_without_the_LO_shift_by_a_learned_potential_in_cm⁻¹": 239, "lowest_phonon_among_the_waves_that_double_the_cell_(negative_if_imaginary)_by_a_learned_potential_in_cm⁻¹": 43, "most_imaginary_phonon_(negative_or_0_if_there_is_none)_by_a_learned_potential_in_cm⁻¹": 0, "top_of_the_phonon_spectrum_by_a_learned_potential_in_cm⁻¹": 326, "mean_phonon_frequency_by_a_learned_potential_in_cm⁻¹": 145, "ratio_of_the_lowest_phonon_gap's_upper_edge_to_its_lower_(1_if_there_is_no_gap)_by_a_learned_potential": 1, "zero-point_energy_by_a_learned_potential_in_meV_per_atom": 26.9, "vibrational_entropy_at_298_K_by_a_learned_potential_in_J/(K·mol_of_atoms)": 38.5, "harmonic_heat_capacity_at_298_K_by_a_learned_potential_in_J/(K·mol_of_atoms)": 23.7}, "notes_on_the_results": {"notes": ["Harmonic phonons in the learned potential PET-OMAD, which learned PBEsol, from moving each atom in a supercell at least 16 Å across. The potential itself relaxed the crystal, to 17.11 Å³ per atom, and every value here is for that structure, which DFT didn't relax. The potential has no electric fields, so a polar insulator's LO–TO splitting is missing, and the top of its spectrum may be too low.", "Stability: no mode is imaginary at the wavevectors that were calculated, and the interpolation finds none between them, though it can miss a weak instability to a uniform strain.", "At Γ the optical modes are at 105 (×3) and 239 (×3) cm⁻¹. The whole spectrum's top is 326 cm⁻¹.", "On the zone's boundary, where a wave doubles the cell, the lowest mode at each point is 43 cm⁻¹ at L and 54 cm⁻¹ at X. The softest has 98% of its kinetic energy on Pb, and moves the atoms mostly across the wavevector. Pb moves furthest.", "The spectrum has no gap wider than 6 cm⁻¹.", "The mean frequency is 145 cm⁻¹. By element it is 73 for Pb and 180 for F. At 298 K the root-mean-square displacement along one axis is 0.114 Å for Pb and 0.141 Å for F.", "The zero-point energy is 26.9 meV per atom, and the vibrational free energy, with it, is −38 meV per atom at 298 K, −188 at 600 K and −446 at 1000 K. At 298 K the entropy is 38.5 and the heat capacity at constant volume 23.7 J/(K·mol of atoms), which is 95% of 3R. These leave out anharmonicity, thermal expansion and any part of the electrons or spins.", "Along (ζ, 0, 0), ζ = 0: 0 (×3), 105 (×3), 239 (×3); ζ = 1/4*: 20 (×2), 48, 118 (×2), 225, 228, 230 (×2); ζ = 1/2: 41 (×2), 88, 105 (×2), 192, 215 (×2), 317; ζ = 3/4*: 50 (×2), 107 (×2), 116, 141, 192 (×2), 321; ζ = 1: 54 (×2), 110, 125, 152 (×2), 154 (×2), 308.", "Along (ζ, ζ, 0), ζ = 0: as above; ζ = 1/4*: 25, 34, 65, 122, 128, 216, 223, 227, 271; ζ = 1/2: 44, 70, 97, 102, 136, 163, 202, 203, 295; ζ = 3/4*: 55, 79, 104, 124, 126, 147, 168, 178, 299; ζ = 1: 54 (×2), 110, 125, 152 (×2), 154 (×2), 308.", "Along (ζ, ζ, ζ), ζ = 0: as above; ζ = 1/8*: 17 (×2), 43, 114 (×2), 206, 233 (×2), 234; ζ = 1/4: 33 (×2), 77, 113 (×2), 202, 225 (×2), 304; ζ = 3/8*: 41 (×2), 98, 111 (×2), 170, 219 (×2), 306; ζ = 1/2: 43 (×2), 101, 122 (×2), 162, 211 (×2), 281."]}, "run_times": {"this_calculation": ["The learned potential PET-OMAD, relaxation, and finite-displacement phonons in a supercell (192 atoms, 18 displacements): 17 s on 4 vCPUs (AMD EPYC).", "phonopy, phonon spectrum and thermal properties from given force constants (3 atoms): 2 s on 4 vCPUs (AMD EPYC).", "phonopy, phonon dispersion from given force constants (3 atoms): 2 s on 4 vCPUs (AMD EPYC).", "Together these used 84 vCPU-seconds."]}}